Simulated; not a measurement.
{"formula": "InTaO3", "space_group": "C2/m", "property": "phonon spectrum", "method": {"name": "harmonic phonons by finite displacements in r²SCAN", "program": "Our DFT code for the forces and phonopy 4.13 for the interpolation, with our own scripts for the force constants and sums", "known_error": "In our tests of r²SCAN, 11 of 136 crystals with a measured structure had an imaginary mode, and in 7 crystals whose lowest mode was at 20i to 73i cm⁻¹, VASP's lay within 9 cm⁻¹ of it."}, "notes": ["The force constants are from frozen waves at 6 distinct wavevectors, on a superlattice that is at least 12 Å across.", "The LO–TO splitting is from Born charges and ε∞ found by perturbation theory in our DFT code with r²SCAN.", "The zone's boundary is listed only where a wave doubles the cell.", "The dispersion's lines are in the reciprocal axes of the conventional cell, and run from Γ up to the wave that doubles the primitive cell. A point with * is interpolated, which is least sure for the lowest branches, and can make a real mode imaginary. At ζ = 0 the longitudinal modes have their shift for that direction.", "A negative frequency is an imaginary one.", "Wavevectors q are in the reciprocal axes of the conventional cell.", "The values leave out spin–orbit coupling.", "The remaining notes are on the crystal's structure and ground state.", "The gap of an oxide of Zn, Cd, In or tetravalent Sn in r²SCAN is often half the real one."], "caution": "Some of these results are doubtful; see the notes after them.", "values": {"has_imaginary_modes": true, "most_imaginary_frequency_cm-1": -43, "most_imaginary_at": "q = (1, 0, 1/2)", "highest_frequency_cm-1": 950, "optical_frequencies_at_gamma_cm-1": [15, 23, 34, 34, 36, 38, 50, 63, 73, 86, 88, 99, 107, 110, 132, 132, 134, 152, 157, 185, 193, 207, 209, 209, 213, 228, 240, 260, 263, 267, 269, 278, 294, 305, 318, 329, 363, 374, 376, 427, 430, 435, 480, 493, 522, 540, 559, 562, 575, 579, 592, 653, 681, 746, 866, 882, 925], "frequencies_at_zone_boundary_cm-1": {"q = (1, 0, 1/2)": [-43, 11, 21, 29, 30, 32, 33, 54, 54, 60, 63, 82, 91, 96, 105, 105, 118, 129, 134, 150, 153, 168, 168, 168, 190, 197, 211, 223, 226, 237, 243, 245, 254, 270, 278, 296, 305, 313, 357, 364, 390, 393, 438, 442, 446, 493, 499, 531, 542, 560, 572, 580, 617, 634, 684, 703, 765, 851, 892, 948], "q = (1, 0, 0)": [-32, 16, 21, 23, 26, 30, 38, 49, 51, 60, 61, 80, 91, 100, 101, 115, 118, 119, 138, 148, 161, 171, 174, 175, 187, 195, 208, 223, 225, 231, 236, 242, 257, 258, 282, 292, 314, 318, 356, 365, 386, 397, 433, 436, 445, 493, 505, 531, 547, 554, 571, 575, 618, 650, 684, 687, 773, 851, 890, 950], "q = (0, 0, 1/2)": [11, 18, 20, 23, 30, 34, 37, 42, 45, 50, 68, 69, 70, 89, 110, 111, 121, 127, 132, 135, 151, 156, 185, 196, 201, 208, 208, 223, 228, 231, 258, 268, 272, 276, 286, 292, 304, 310, 329, 364, 368, 378, 421, 434, 481, 489, 495, 536, 536, 565, 568, 573, 577, 594, 681, 736, 748, 865, 894, 924], "q = (1/2, 1/2, 0)": [14, 19, 28, 30, 32, 34, 38, 38, 61, 62, 64, 71, 83, 91, 102, 107, 119, 130, 144, 151, 154, 177, 178, 187, 194, 195, 225, 226, 236, 238, 240, 253, 255, 265, 284, 298, 305, 325, 355, 370, 372, 382, 424, 447, 451, 488, 494, 529, 545, 562, 568, 580, 607, 652, 659, 685, 756, 875, 902, 924], "q = (1/2, 1/2, 1/2)": [18, 23, 29, 29, 33, 34, 35, 40, 49, 59, 69, 82, 85, 90, 97, 112, 115, 126, 146, 147, 153, 168, 182, 189, 191, 200, 225, 228, 234, 240, 242, 251, 260, 263, 283, 299, 316, 322, 331, 366, 375, 381, 427, 450, 472, 487, 490, 526, 547, 567, 568, 577, 610, 614, 678, 706, 748, 875, 898, 924]}, "dispersion_cm-1": {"(ζ, 0, 0)": {"ζ = 0": [0, 0, 0, 15, 23, 34, 36, 37, 38, 50, 63, 73, 87, 88, 99, 109, 110, 132, 132, 134, 152, 158, 185, 207, 208, 209, 209, 228, 240, 241, 260, 263, 269, 278, 294, 305, 318, 323, 347, 363, 376, 387, 427, 430, 436, 480, 493, 540, 541, 559, 575, 579, 592, 647, 678, 681, 746, 866, 899, 925], "ζ = 1/2*": [-14, 19, 21, 30, 32, 33, 37, 42, 49, 63, 66, 83, 84, 92, 92, 103, 113, 125, 129, 134, 166, 168, 178, 187, 200, 209, 215, 219, 227, 230, 255, 255, 266, 273, 273, 296, 317, 325, 345, 370, 383, 390, 426, 436, 442, 486, 497, 536, 543, 561, 570, 584, 590, 651, 683, 684, 758, 861, 894, 941], "ζ = 1": [-32, 16, 21, 23, 26, 30, 38, 49, 51, 60, 61, 80, 91, 100, 101, 115, 118, 119, 138, 148, 161, 171, 174, 175, 187, 195, 208, 223, 225, 231, 236, 242, 257, 258, 282, 292, 314, 318, 356, 365, 386, 397, 433, 436, 445, 493, 505, 531, 547, 554, 571, 575, 618, 650, 684, 687, 773, 851, 890, 950]}, "(0, ζ, 0)": {"ζ = 0": [0, 0, 0, 15, 34, 34, 36, 38, 44, 50, 64, 73, 86, 88, 99, 107, 110, 132, 132, 134, 157, 159, 185, 193, 208, 209, 209, 213, 228, 240, 263, 267, 269, 278, 280, 294, 305, 329, 363, 374, 375, 376, 430, 435, 475, 480, 493, 522, 540, 559, 562, 579, 592, 653, 677, 681, 746, 882, 888, 925], "ζ = 1/2*": [-21, 19, 25, 30, 32, 32, 36, 45, 47, 58, 82, 82, 88, 93, 96, 106, 121, 122, 135, 136, 169, 177, 180, 186, 194, 199, 205, 216, 230, 233, 243, 247, 268, 273, 290, 292, 313, 336, 349, 366, 376, 388, 422, 453, 456, 488, 499, 526, 549, 556, 568, 579, 599, 651, 672, 682, 754, 883, 884, 929], "ζ = 1": [-32, 16, 21, 23, 26, 30, 38, 49, 51, 60, 61, 80, 91, 100, 101, 115, 118, 119, 138, 148, 161, 171, 174, 175, 187, 195, 208, 223, 225, 231, 236, 242, 257, 258, 282, 292, 314, 318, 356, 365, 386, 397, 433, 436, 445, 493, 505, 531, 547, 554, 571, 575, 618, 650, 684, 687, 773, 851, 890, 950]}, "(0, 0, ζ)": {"ζ = 0": [0, 0, 0, 15, 23, 34, 34, 38, 47, 50, 63, 73, 88, 95, 99, 110, 116, 132, 132, 134, 152, 158, 185, 194, 207, 209, 209, 214, 228, 240, 260, 263, 268, 270, 278, 294, 305, 318, 329, 363, 374, 376, 427, 430, 480, 493, 500, 533, 540, 559, 562, 575, 579, 592, 681, 738, 746, 866, 894, 925], "ζ = 1/4*": [8, 15, 16, 22, 24, 32, 36, 42, 45, 47, 65, 72, 80, 89, 108, 110, 118, 131, 132, 134, 151, 157, 185, 195, 204, 207, 209, 220, 228, 235, 258, 268, 270, 275, 278, 294, 304, 315, 329, 364, 371, 377, 423, 433, 481, 491, 498, 535, 538, 562, 565, 574, 578, 593, 681, 737, 747, 865, 894, 924], "ζ = 1/2": [11, 18, 20, 23, 30, 34, 37, 42, 45, 50, 68, 69, 70, 89, 110, 111, 121, 127, 132, 135, 151, 156, 185, 196, 201, 208, 208, 223, 228, 231, 258, 268, 272, 276, 286, 292, 304, 310, 329, 364, 368, 378, 421, 434, 481, 489, 495, 536, 536, 565, 568, 573, 577, 594, 681, 736, 748, 865, 894, 924]}}, "density_of_states": {"bin_width_cm-1": 50, "percent_of_modes": [13, 10, 9, 9, 10, 8, 5, 5, 4, 5, 4, 6, 2, 3, 2, 1, 0, 3, 2, 0], "percent_imaginary": 0.6}, "mean_frequency_cm-1": null, "zero_point_energy_meV_per_atom": null, "vibrational_entropy_J_per_K_mol_atoms": null, "isochoric_heat_capacity_J_per_K_mol_atoms": null}, "structure": {"cell": {"a": 9.548, "b": 8.367, "c": 8.643, "beta": 100.04}, "sites": [["In", "4g", 0, 0.2198, 0], ["In", "4i", 0.2623, 0, 0.7555], ["Ta", "4h", 0, 0.2975, 0.5], ["Ta", "4i", 0.233, 0, 0.3143], ["O", "4i", 0.125, 0, 0.1135], ["O", "4i", 0.3793, 0, 0.5507], ["O", "8j", 0.1166, 0.1585, 0.41], ["O", "8j", 0.132, 0.3294, 0.7024]], "relaxed_in": "r²SCAN", "starting_structure": "a calculated one from the Open Quantum Materials Database"}, "ground_state": {"method": "r²SCAN", "program": "our DFT code", "energy_above_hull_meV_per_atom": 79, "magnetic_order": "none"}, "notes_on_the_results": {"notes": ["There are imaginary modes at 2 of the 6 wavevectors that were calculated. The lowest calculated mode is 43i cm⁻¹ at q = (1, 0, 1/2). It has 60% of its kinetic energy on O, 24% on In and 16% on Ta. O moves furthest. So the crystal would distort at 0 K, unless zero-point motion prevents it. Heat can make such a structure stable, which harmonic phonons can't show.", "The optical frequencies at Γ are without the shift of the longitudinal modes, which takes none above the highest.", "The sums over the modes don't count as values, since they need every mode to be real. With every imaginary mode, which is 0.6% of all, taken as a real one of the same size, the sums over the zone give a mean frequency of 304 cm⁻¹, a zero-point energy of 56.6 meV per atom, and at 298 K an entropy of 29.0 and a heat capacity of 20.0 J/(K·mol of atoms). The lowest gap in the spectrum runs from 397 to 421 cm⁻¹."]}, "run_times": {"this_property": ["Our DFT code, r²SCAN single point, 149 runs: from 10 s (20 atoms, 96 k-points) to 94 s (40 atoms, 48 k-points) on 16 vCPUs, summing to 1.7 h.", "Our DFT code, r²SCAN DFPT permittivity and Born charges with their ground state (20 atoms, 48 k-points, further k-points of its own for the field's response): 39 s on 16 vCPUs (AMD EPYC).", "phonopy, phonon spectrum and thermal properties from given force constants (20 atoms): 5 s on 4 vCPUs (AMD EPYC).", "phonopy, phonon density of states from given force constants (20 atoms): 3 s on 4 vCPUs (AMD EPYC).", "phonopy, phonon dispersion from given force constants (20 atoms): 2 s on 4 vCPUs (AMD EPYC).", "Together these used 28 vCPU-hours."]}}